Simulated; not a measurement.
{"formula": "LiMgAuSn", "space_group": "F-43m", "property": "Mössbauer parameters", "of": {"nucleus": "197Au"}, "method": {"name": "r²SCAN", "program": "dft", "known_error": "In our tests on ten salts, and no alloy, its splittings missed the measured ones by 0.4 mm/s on average, and by as much where they were small."}, "notes": ["The parameters are for atoms at rest. They are calculated with harder PAW data than usual. Velocities are for the γ ray of 77.3 keV.", "The line was fitted to shifts from −1.47 to +2.45 mm/s, so one outside that range may be further off.", "The values leave out spin–orbit coupling."], "values": {"sites": {"Au": {"isomer_shift_mm_per_s": null, "quadrupole_splitting_mm_per_s": 0}}}, "structure": {"cell": {"a": 6.626}, "sites": [["Li", "4a", 0, 0, 0], ["Mg", "4c", 0.25, 0.25, 0.25], ["Au", "4b", 0.5, 0.5, 0.5], ["Sn", "4d", 0.75, 0.75, 0.75]], "relaxed_in": "r²SCAN", "starting_structure": "a calculated one from the Materials Project"}, "ground_state": {"method": "r²SCAN", "program": "dft", "energy_above_hull_meV_per_atom": 72, "magnetic_order": "none"}, "notes_on_the_results": {"notes": ["At Au the isomer shift comes out as +2.83 mm/s.", "By Löwdin's projections, Au's d orbitals hold 9.72 electrons. These counts move charge from anions to cations, so they compare only between sites with like neighbours, and to about 0.03 electron.", "The isomer shift is against a source in Pt, from the density at the nucleus by a straight line that is fitted to the measured shifts of 12 sites. It misses those by nearly a fifth of their range, so the shift isn't given as a value."]}, "run_times": {"this_property": ["r²SCAN single point with electric field gradients, 2 runs (4 atoms, 800 eV cutoff): 35 s (5,488 k-points) and 69 s (24×24×24 k-mesh) on 4 vCPUs (AMD EPYC).", "r²SCAN single point (4 atoms, 14×14×14 k-mesh): 14 s on 4 vCPUs (AMD EPYC).", "Together these used 7.9 vCPU-minutes."]}}